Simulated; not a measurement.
{"material": "amorphous Si₈₂H₁₈ at 2.341 g/cm³", "family": "covalent amorphous films", "design": {"base": "Si", "second": "H", "second_percent": 18, "third": null, "third_percent": 0, "fourth": null, "fourth_percent": 0, "packing": 104}, "nominal_atomic_percent": {"H": 18.0, "Si": 82.0}, "method": "One cell of this glass, which learned potentials quenched from the melt and DFT then relaxed. One cell's values scatter about the glass's. Springs hindered gas molecules from forming while it was hot, and where there is Si they also hinder any O from bonding to C or H. The density is an input. So fast a quench leaves far more dangling bonds than a real film has, and the composition may really crystallise or unmix. VASP then calculated the cells in r²SCAN+rVV10 at one k-point, without spin. A cell counts as relaxed if no force is over 0.15 eV/Å. A learned potential proposes how the ions follow a strain or a field, and directions in which it slides are pinned. That can leave one cell's modulus a fifth too high. The moduli are Voigt's averages, an upper bound. Neighbours are counted within 0.4 Å of the sum of their covalent radii but not across four-membered rings, and their means are over the atoms other than hydrogen. The mean bond length averages each kind of bond's median, and leaves out bonds to hydrogen. The formation energy is from the elements' crystals and molecules, whose runs had their own cutoff and k-meshes, with no correction. The electrons' responses are plain r²SCAN's. The spectrum is of independent electrons on a finer mesh, with the empty bands raised by HSE06's shift. The index is at 633 nm, from ε∞ in a finite field, with that spectrum's dispersion. A defect's absorption can pull a cell's index below √ε∞.", "check_against_measurements": {"summary": "Against measurements on deposited films, at their measured densities, this method's mean error, and its root-mean-square error in a change, were: Young's modulus 15% high and 31% (9 cases, and 4 with no value); index 31% high and 76% (10 cases, and 7 with no value); dielectric constant κ 4% low and 23% (13 cases, and 1 with no value). Over amorphous materials of all sorts, they were 1% high and 2% for 50 bond lengths, and 1% high and 13% for 53 coordination numbers. The index did no better than predicting no change. No formation energy or thermal conductivity was compared.", "properties": {"Young's modulus": {"bar": "missed, with an error in a change of 31%, against a bar of 22% and 143% for predicting no change", "least_change_taken_as_resolved": "37%"}, "dielectric constant κ": {"bar": "missed, with an error in a change of 23%, against a bar of 15% and 40% for predicting no change", "least_change_taken_as_resolved": "27%"}, "mean bond length": {"bar": "missed, with an error in a change of 2.7% among films, against a bar of 2% and 22% for predicting no change", "least_change_taken_as_resolved": "4%"}, "mean coordination number": {"bar": "missed, with an error in a change of 13% (15% among films), against a bar of 10% and 69% for predicting no change", "least_change_taken_as_resolved": "17%"}}, "failed": {"refractive index": "an error in a change of 76%, against a bar of 3.5% and 18% for predicting no change"}}, "atoms_in_the_cell": {"H": 20, "Si": 92}, "density_g_per_cm3": 2.341, "youngs_modulus_gpa": 96.652, "mean_coordination": 4.043, "mean_bond_length_angstrom": 2.327, "formation_energy_ev_per_atom": 0.269, "pressure_gpa": 4.951, "bulk_modulus_gpa": 75.904, "shear_modulus_gpa": 37.527, "hse06_gap_between_levels_at_gamma_ev": 0.192, "failures": ["It gave no response to a field. Its ε∞ was very uneven or far too large, as a level in the gap can make it, and is left out."], "structure_from_the_learned_potential": {"cubic_cell_side_angstrom": 12.27, "positions_angstrom": {"H": [[3.482, 0.854, 1.294], [5.072, 12.238, 0.529], [7.099, 1.437, 5.427], [5.274, 12.21, 5.466], [0.645, 10.279, 10.149], [9.451, 8.074, 11.023], [0.591, 7.627, 4.343], [11.24, 4.418, 6.97], [9.66, 0.782, 1.354], [3.273, 10.307, 2.07], [10.216, 4.84, 4.3], [4.622, 5.991, 11.922], [4.908, 7.908, 1.316], [0.103, 5.77, 6.965], [11.023, 6.74, 5.531], [6.033, 7.085, 12.13], [4.574, 10.2, 0.832], [0.063, 5.406, 3.667], [6.924, 0.096, 3.702], [6.107, 9.43, 2.621]], "Si": [[8.596, 3.305, 0.426], [11.014, 5.542, 12.137], [2.149, 8.437, 12.0], [9.918, 0.193, 10.517], [2.862, 7.532, 10.033], [4.295, 4.613, 0.089], [4.27, 3.516, 5.541], [5.062, 10.216, 10.215], [2.776, 0.094, 11.269], [7.214, 5.387, 5.385], [11.726, 1.696, 10.43], [8.072, 7.279, 6.321], [5.923, 7.97, 2.399], [11.472, 7.478, 8.669], [6.787, 9.202, 6.768], [11.615, 5.467, 9.866], [5.033, 5.684, 5.827], [1.571, 5.835, 6.736], [11.794, 0.653, 3.471], [10.23, 9.968, 5.563], [11.758, 7.359, 1.528], [11.346, 1.934, 5.34], [6.926, 2.772, 7.894], [3.338, 9.013, 4.91], [7.854, 6.712, 1.859], [11.93, 10.963, 0.717], [7.835, 0.338, 6.094], [4.71, 2.234, 7.41], [4.802, 2.512, 3.498], [2.021, 3.871, 5.646], [0.244, 9.494, 2.495], [10.65, 8.694, 10.389], [0.98, 2.174, 6.734], [6.972, 2.058, 11.596], [7.853, 10.743, 0.77], [2.645, 5.668, 8.76], [7.077, 12.24, 8.268], [7.118, 4.928, 3.09], [7.97, 10.467, 5.129], [0.701, 0.526, 12.153], [6.636, 7.577, 10.888], [6.7, 1.321, 2.897], [10.914, 11.243, 7.319], [7.18, 9.77, 11.01], [8.423, 3.738, 6.439], [9.992, 7.718, 5.095], [1.34, 2.216, 9.082], [9.925, 0.981, 6.848], [5.156, 3.233, 10.759], [9.807, 11.866, 0.462], [2.99, 1.565, 2.507], [8.085, 1.514, 9.666], [2.751, 9.224, 8.445], [4.996, 8.014, 9.34], [7.985, 5.959, 10.039], [12.153, 8.9, 12.061], [9.999, 10.551, 9.264], [8.348, 2.977, 2.742], [1.334, 4.629, 3.624], [1.511, 3.206, 1.843], [4.865, 12.13, 8.912], [1.499, 7.789, 5.52], [1.796, 6.649, 1.183], [4.407, 9.789, 6.812], [10.848, 3.154, 12.157], [6.475, 0.351, 0.801], [2.084, 0.254, 6.031], [3.596, 10.285, 11.995], [10.08, 2.32, 8.766], [3.129, 5.931, 2.938], [10.164, 4.521, 7.99], [4.303, 12.219, 6.612], [4.841, 6.007, 8.095], [1.989, 4.597, 0.041], [0.888, 11.161, 7.436], [1.783, 11.072, 9.564], [10.858, 10.805, 3.477], [1.346, 4.315, 10.056], [9.68, 7.794, 2.774], [9.29, 6.674, 8.211], [8.679, 5.579, 12.22], [4.544, 7.244, 4.155], [3.679, 1.76, 9.631], [4.921, 4.492, 2.314], [1.753, 0.089, 3.768], [9.782, 3.435, 4.562], [11.985, 1.9, 1.491], [7.805, 10.093, 8.758], [8.737, 10.005, 2.862], [6.301, 4.569, 9.215], [2.336, 10.217, 3.202], [0.694, 8.82, 7.367]]}}, "structure_relaxed_by_dft": {"cubic_cell_side_angstrom": 12.27, "positions_angstrom": {"H": [[3.422, 0.912, 1.215], [5.055, 12.226, 0.566], [6.997, 1.415, 5.416], [5.219, 12.135, 5.466], [0.563, 10.364, 10.164], [9.461, 8.121, 10.988], [0.68, 7.654, 4.297], [11.282, 4.301, 6.88], [9.612, 0.762, 1.454], [3.374, 10.272, 2.166], [10.191, 4.879, 4.277], [4.489, 6.065, 11.898], [4.961, 7.885, 1.247], [0.088, 5.766, 6.869], [11.058, 6.748, 5.556], [6.105, 6.882, 12.066], [4.545, 10.213, 0.861], [0.068, 5.432, 3.713], [6.897, 0.079, 3.692], [6.154, 9.421, 2.622]], "Si": [[8.575, 3.317, 0.423], [11.092, 5.515, 12.11], [2.129, 8.45, 12.009], [9.896, 0.203, 10.63], [2.876, 7.51, 10.076], [4.243, 4.665, 0.076], [4.311, 3.53, 5.487], [5.02, 10.197, 10.227], [2.72, 0.086, 11.286], [7.223, 5.397, 5.341], [11.679, 1.697, 10.405], [8.078, 7.271, 6.284], [5.951, 7.961, 2.364], [11.461, 7.485, 8.635], [6.828, 9.194, 6.784], [11.642, 5.465, 9.846], [5.04, 5.696, 5.799], [1.566, 5.824, 6.707], [11.819, 0.66, 3.48], [10.212, 9.972, 5.621], [11.791, 7.453, 1.565], [11.379, 1.964, 5.341], [6.896, 2.79, 7.859], [3.398, 9.055, 5.0], [7.914, 6.733, 1.834], [11.956, 10.919, 0.772], [7.789, 0.346, 6.087], [4.664, 2.244, 7.387], [4.81, 2.53, 3.433], [2.051, 3.848, 5.637], [0.307, 9.543, 2.608], [10.673, 8.721, 10.348], [0.998, 2.16, 6.738], [6.925, 2.083, 11.603], [7.841, 10.722, 0.778], [2.632, 5.683, 8.741], [7.096, 12.231, 8.294], [7.142, 4.947, 3.046], [7.959, 10.472, 5.141], [0.638, 0.511, 12.165], [6.694, 7.477, 10.851], [6.7, 1.315, 2.891], [10.871, 11.323, 7.336], [7.139, 9.711, 11.029], [8.424, 3.763, 6.448], [10.028, 7.726, 5.112], [1.338, 2.17, 9.085], [9.875, 1.023, 6.783], [5.1, 3.259, 10.762], [9.822, 11.836, 0.576], [2.981, 1.618, 2.462], [8.078, 1.524, 9.69], [2.655, 9.172, 8.503], [5.01, 7.968, 9.403], [8.077, 5.886, 9.995], [12.129, 8.905, 12.037], [10.003, 10.608, 9.294], [8.367, 2.951, 2.75], [1.326, 4.638, 3.639], [1.461, 3.227, 1.837], [4.87, 12.091, 8.898], [1.555, 7.786, 5.505], [1.776, 6.685, 1.202], [4.441, 9.718, 6.977], [10.828, 3.138, 12.121], [6.465, 0.343, 0.795], [2.084, 0.238, 6.025], [3.575, 10.299, 12.011], [10.06, 2.307, 8.727], [3.13, 5.943, 2.95], [10.247, 4.49, 7.941], [4.28, 12.219, 6.632], [4.828, 5.991, 8.083], [1.919, 4.622, 0.04], [0.834, 11.172, 7.411], [1.738, 11.081, 9.547], [10.898, 10.815, 3.577], [1.371, 4.286, 10.036], [9.718, 7.814, 2.786], [9.323, 6.595, 8.118], [8.75, 5.573, 12.191], [4.557, 7.282, 4.144], [3.667, 1.718, 9.667], [4.937, 4.533, 2.277], [1.791, 0.132, 3.759], [9.795, 3.461, 4.559], [11.941, 1.897, 1.497], [7.824, 10.089, 8.787], [8.771, 10.041, 2.875], [6.295, 4.568, 9.22], [2.396, 10.249, 3.273], [0.652, 8.829, 7.311]]}}, "run_times": ["melt and quenches on learned NEPs in LAMMPS, and an anneal on PET-MAD-S 1.6, 6 runs (111 to 112 atoms): 2,718 to 5,247 s each on 4 vCPUs (AMD EPYC, Intel Xeon).", "r²SCAN+rVV10 relaxation in VASP, 6 runs (111 to 112 atoms): 249 to 949 s each on 16 vCPUs (AMD EPYC).", "r²SCAN response to a field in VASP, with no result, 3 runs: 35 to 54 s each on 16 vCPUs (AMD EPYC).", "r²SCAN+rVV10 elastic constants in VASP, 6 runs (111 to 112 atoms): 402 to 970 s each on 16 vCPUs (AMD EPYC, Intel Xeon).", "HSE06 levels in VASP, 4 runs (111 to 112 atoms): 66 to 146 s each on 16 vCPUs (AMD EPYC, Intel Xeon).", "r²SCAN optical spectrum in VASP, 4 runs (111 to 112 atoms): 218 to 480 s each on 16 vCPUs (AMD EPYC, Intel Xeon).", "r²SCAN response to a field in VASP (112 atoms): 1,764 s on 16 vCPUs (AMD EPYC).", "r²SCAN+rVV10 force constants in VASP (112 atoms): 464 s on 16 vCPUs (Intel Xeon)."]}